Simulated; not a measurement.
{"formula": "La3CuGa", "space_group": "P2_1/m", "property": "orbital make-up of the electronic states", "method": {"name": "r²SCAN, with Löwdin's projections of the states", "program": "our DFT code", "known_error": "In our tests on 61 crystals, our DFT code and VASP agreed within 0.05 eV on a centre and 1 point on a share nine times in ten, but another choice of orbitals often changes a share by 10 to 60% of itself, and typically moves a centre by 0.1 eV, or by 0.3 for an early metal's d and 0.7 for a metal's p."}, "notes": ["Our DFT code projects the states on free atoms' orbitals, made orthogonal by Löwdin's method, and our own script averages over energy, so counts and shares are approximate.", "A shell's centre is the mean energy of the middle 80% of its filled states, over all its element's atoms, and its marks are the means around their 10% and 90% points. Its count includes its share of the bonds, so a formally empty shell has one too.", "Energies are from the Fermi level, and states are counted down to −12 eV, or −17 for La 5d, Ga 4s and Ga 4p. A shell may have gaps between its marks, so its centre is a mean and needn't be a level. Weight in a distant band can pull a mark far out, and the centre too.", "Densities of states are of both spins, and are converged to about 5%, except beside narrow peaks and in dips. Those at the Fermi level are averaged over about 0.1 eV, so beside a steep edge they take in its tail.", "The rest of the states lies in shells that aren't named, such as most elements' outer s, or in no orbital, as between the atoms. Most metals' empty p shells aren't projected on, so their neighbours' counts and shares take in part of that weight.", "The d shell of La is wide enough to take in part of the neighbours' states, so its weight in the filled states and at the Fermi level can be too high.", "The f shell of La is empty in the free atom, so its count is mixed in from other states, and its weight in the filled states and at the Fermi level depends much on the projection."], "caution": "The crystal's structure or ground state is in some doubt; see the notes after the results.", "structure": {"cell": {"a": 5.456, "b": 5.16, "c": 10.31, "beta": 103.76}, "sites": [["La", "2e", 0.058, 0.25, 0.1538], ["La", "2e", 0.2204, 0.25, 0.5001], ["La", "2e", 0.4199, 0.25, 0.8653], ["Cu", "2e", 0.7597, 0.25, 0.6713], ["Ga", "2e", 0.6223, 0.25, 0.3183]], "relaxed_in": "r²SCAN", "starting_structure": "a calculated one from the Alexandria database"}, "values": {"filled_shells": {"La 5d": {"electrons_per_atom": 2.3, "centre_eV": -1.51, "lower_mark_eV": -4.2, "upper_mark_eV": -0.2}, "La 4f": {"electrons_per_atom": 0.1, "centre_eV": -1.08, "lower_mark_eV": -3.2, "upper_mark_eV": -0.2}, "Cu 3d": {"electrons_per_atom": 9.7, "centre_eV": -2.95, "lower_mark_eV": -3.1, "upper_mark_eV": -2.7}, "Ga 4s": {"electrons_per_atom": 1.2, "centre_eV": -6.05, "lower_mark_eV": -6.4, "upper_mark_eV": -4.4}, "Ga 4p": {"electrons_per_atom": 2.1, "centre_eV": -1.49, "lower_mark_eV": -3.3, "upper_mark_eV": -0.4}}, "states_at_the_fermi_level_per_eV_per_atom": 0.8, "mean_states_per_eV_per_atom_in_ranges_from_the_fermi_level": {"−1.5 to 0 eV": 0.87, "−0.3 to 0 eV": 0.82, "0 to 0.3 eV": 0.83, "0 to 1.5 eV": 1.19}, "shares_at_the_fermi_level_percent": {"La 5d": 69, "Ga 4p": 10, "La 4f": 8, "Cu 3d": 3, "Ga 4s": 1, "the rest": 10}, "states_at_the_fermi_level_per_eV_per_atom_of_its_element": {"La 5d": 0.92, "La 4f": 0.11, "Cu 3d": 0.11, "Ga 4s": 0.025, "Ga 4p": 0.39}}, "ground_state": {"method": "r²SCAN", "program": "our DFT code", "energy_above_hull_meV_per_atom": 71, "magnetic_order": "antiferromagnetic", "kind_of_order_is_decided_in_this_method": false}, "notes_on_the_results": {"notes": ["Within 1.5 eV of the Fermi level the density of states, per eV and atom and averaged over about 0.1 eV, is highest (2.25) at the upper end of that range. Within 1.5 eV of the Fermi level it is lowest (0.75) at −0.60 eV.", "The remaining notes are on the crystal's structure and ground state.", "The crystal's relaxation began in space group Cmcm with 10 atoms in the primitive cell, and didn't keep that symmetry.", "The magnetic order is undecided, since the lowest states are too close to rank with confidence. DFT often gives a metal weak moments that the real one lacks, so this one's may not be real."]}, "run_times": {"this_property": ["Our DFT code, r²SCAN single point with density of states (20 atoms, 112 k-points, 637-point k-mesh for the density of states, spin-polarised): 8.0 min on 16 vCPUs (AMD EPYC)."]}}